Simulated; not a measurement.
{"series": "Loss of F from ZrFₙCl₄₋ₙ as a radical, in the gas", "what_changes": "the number of F ligands, n", "about": "These values are gathered from the members' own records, and the series may have further members that aren't given here. A pair of members is compared in the methods that have both. The methods disagree on it if two put it in opposite orders, each by more than any stated margin, and it's otherwise too close to tell if one is within that margin. Signs are counted likewise. A percentage is null where the mean size is within the margin. Agreement between methods doesn't show that they're right.", "quantities": [{"quantity": "the reaction's enthalpy at 298 K, in kJ/mol", "methods_and_checks": ["Single points, in Gaussian bases, on PBE0-D3(BJ) structures, with shared vibrational and spin–orbit terms. CCSD(T) is in a triple-zeta basis, with MP2's correction to quadruple zeta. A member may never have been made. The check that follows covers only the members that are marked as within it. On 30 measured transition metals' bond enthalpies (nearly all to F, Cl or methyl, and none of them to Zr or Hf), ωB97M-V is off by a mean of 18 kJ/mol (4.8%), and passes the marks that were set beforehand."], "members": [{"member": "ZrFCl3", "ωB97M-V": 629.7, "PBE0-D3(BJ)": 619.1, "r²SCAN-D4": 634.6, "ωB97M(2)": 628.4, "CCSD(T)": 627.3}, {"member": "ZrF2Cl2", "ωB97M-V": 635.8, "PBE0-D3(BJ)": 624.5, "r²SCAN-D4": 639.3, "ωB97M(2)": 634.0, "CCSD(T)": 633.8}, {"member": "ZrF3Cl", "ωB97M-V": 643.6, "PBE0-D3(BJ)": 631.2, "r²SCAN-D4": 645.0, "ωB97M(2)": 641.2, "CCSD(T)": 641.9}, {"member": "ZrF4", "ωB97M-V": 651.7, "PBE0-D3(BJ)": 638.2, "r²SCAN-D4": 650.7, "ωB97M(2)": 648.6, "CCSD(T)": 650.5}], "agreement": {"margin": 4.0, "all methods": {"on_each_member's_sign": {"agree": 4, "disagree": 0}, "on_each_pair's_order": {"agree": 6, "disagree": 0}}, "PBE0-D3(BJ) against ωB97M-V": {"on_each_member's_sign": {"agree": 4, "disagree": 0}, "on_each_pair's_order": {"agree": 6, "disagree": 0}, "mean_difference": -11.9, "mean_absolute_difference_as_percent_of_the_mean_size": 1.9, "mean_absolute_difference_in_changes_between_members_as_percent_of_their_mean_size": 13.3}, "r²SCAN-D4 against ωB97M-V": {"on_each_member's_sign": {"agree": 4, "disagree": 0}, "on_each_pair's_order": {"agree": 6, "disagree": 0}, "mean_difference": 2.2, "mean_absolute_difference_as_percent_of_the_mean_size": 0.4, "mean_absolute_difference_in_changes_between_members_as_percent_of_their_mean_size": 26.8}, "ωB97M(2) against ωB97M-V": {"on_each_member's_sign": {"agree": 4, "disagree": 0}, "on_each_pair's_order": {"agree": 6, "disagree": 0}, "mean_difference": -2.15, "mean_absolute_difference_as_percent_of_the_mean_size": 0.3, "mean_absolute_difference_in_changes_between_members_as_percent_of_their_mean_size": 8.1}, "CCSD(T) against ωB97M-V": {"on_each_member's_sign": {"agree": 4, "disagree": 0}, "on_each_pair's_order": {"agree": 6, "disagree": 0}, "mean_difference": -1.83, "mean_absolute_difference_as_percent_of_the_mean_size": 0.3, "mean_absolute_difference_in_changes_between_members_as_percent_of_their_mean_size": 5.3}}}, {"quantity": "the length of the bond that breaks, in Å", "methods_and_checks": ["Relaxed in PBE0-D3(BJ), in the DFT code. On 33 measured gas-phase bond lengths, PBE0-D3(BJ) is off by a mean of 0.009 Å (0.5%), and passes the marks that were set beforehand."], "members": [{"member": "ZrFCl3", "PBE0-D3(BJ)": 1.873}, {"member": "ZrF2Cl2", "PBE0-D3(BJ)": 1.878}, {"member": "ZrF3Cl", "PBE0-D3(BJ)": 1.884}, {"member": "ZrF4", "PBE0-D3(BJ)": 1.891}]}]}